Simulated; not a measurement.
{"formula": "W2RhIr9", "space_group": "P4/mmm", "property": "plasma frequency and Fermi velocity", "method": {"name": "r²SCAN", "program": "The DFT code and BoltzTraP2 26.3.1", "known_error": "In our tests on 28 metals, its plasma frequencies missed the measured ones by 13% in the median and were mostly too high, most of all in the magnets Fe and FeSn, at 1.7 and 2.6 times the measured."}, "notes": ["BoltzTraP2 interpolated the bands from 5325 irreducible k-points. The sums over the Fermi surface are at 300 K, without spin–orbit coupling. The plasma frequency is Drude's, unscreened. All electrons are taken to have one mean free path λ, which isn't calculated. Correlations that make electrons heavier are left out."], "structure": {"cell": {"a": 3.866, "c": 11.54}, "sites": [["W", "2g", 0, 0, 0.3276], ["Rh", "1a", 0, 0, 0], ["Ir", "1c", 0.5, 0.5, 0], ["Ir", "2e", 0, 0.5, 0.5], ["Ir", "2h", 0.5, 0.5, 0.3342], ["Ir", "4i", 0, 0.5, 0.1696]], "relaxed_in": "r²SCAN", "starting_structure": "a calculated one from the Alexandria database"}, "values": {"plasma_frequency_eV": 5.12, "rms_fermi_velocity_1e5_m_per_s": 4.49, "resistivity_times_mean_free_path_1e-16_ohm_m2": 9.4, "lowest_plasma_frequency_eV": 3.56, "highest_plasma_frequency_eV": 5.74, "resistivity_times_mean_free_path_along_best_axis_1e-16_ohm_m2": 7.62, "resistivity_times_mean_free_path_along_worst_axis_1e-16_ohm_m2": 17.7}, "ground_state": {"method": "r²SCAN", "program": "dft", "energy_above_hull_meV_per_atom": 24, "magnetic_order": "none"}, "notes_on_the_results": {"notes": ["The plasma frequency is 5.74 eV in the ab plane and 3.56 along c, with a root mean square of 5.12. On their own k-mesh, these sums have 0.71 states per eV and atom at the Fermi level.", "The resistivity times λ is 7.62 × 10⁻¹⁶ Ω m² in the ab plane and 17.7 along c, with a harmonic mean of 9.40."]}, "run_times": {"this_property": ["r²SCAN single point with band energies (12 atoms, 256 k-points, bands at 56 k-points): 23 s on 4 vCPUs (Intel Xeon).", "r²SCAN single point with band energies, 17 runs (12 atoms, 256 k-points): from 15 s (bands at 300 k-points) to 63 s (bands at 648 k-points) on 16 vCPUs, summing to 11 min.", "BoltzTraP2, band interpolation and Boltzmann transport, 5 runs (12 atoms, 15 bands): from 5 s (56 irreducible k-points) to 37 s (1,944 irreducible k-points) on 4 vCPUs (Intel Xeon), summing to 66 s.", "BoltzTraP2, band interpolation and Boltzmann transport (12 atoms, 15 bands, 5,325 irreducible k-points): 2.3 min on 32 vCPUs (AMD EPYC).", "Together these used 4.2 vCPU-hours."]}}